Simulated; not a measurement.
{"formula": "Mn2TeS6", "space_group": "C2/m", "property": "magnetic ordering temperature, exchange couplings and magnons", "method": {"name": "r²SCAN+rVV10 fit to collinear orders' energies, with a classical Monte Carlo", "program": "The DFT code and UppASD 6.0.2", "known_error": "On insulators in our tests, it came within a quarter of the measured ordering temperature for 8 of 17, and was mostly too high."}, "notes": ["The couplings are from the energies of collinear orders, with the relaxed crystal held. 19 runs were made, in cells of up to 18 atoms. The k-meshes have 54 to 108 points.", "The Curie–Weiss temperature is much rougher than an ordering temperature, and can have the wrong sign where couplings compete.", "A coupling's neighbours are the number of such pairs that an atom of its first site has, on average.", "With the same couplings, quantum spins S would have mean-field and Curie–Weiss temperatures (S + 1)/S times as large as these classical ones.", "For Cr, Mn, Fe and Ni, r²SCAN's couplings are about 1.2 to 2.2 times too strong (judging by Alaei et al., arXiv:2504.15764). Classical spins order too low, which partly hides that in the temperature.", "The values leave out spin–orbit coupling.", "The remaining notes are on the crystal's structure and ground state.", "r²SCAN+rVV10 can choose the wrong magnetic order, or give one to a crystal that really has none."], "caution": "Some of these results are doubtful; see the notes after them.", "values": {"neel_temperature_K": 152, "mean_field_temperature_K": 306, "curie_weiss_temperature_K": 115, "model_keeps_the_order": true, "magnon_bandwidth_meV": 73, "fastest_magnon_speed_km_per_s": 17, "mean_spins_with_what_they_induce_μB": {"Mn": 3.0}, "chief_couplings": [{"pair": "Mn–Mn", "distance_Å": 3.39, "neighbours": 2, "spins": "parallel", "J_meV": 14.0}, {"pair": "Mn–Mn", "distance_Å": 3.49, "neighbours": 2, "spins": "parallel", "J_meV": 13.2}, {"pair": "Mn–Mn", "distance_Å": 6.29, "neighbours": 1, "spins": "opposed", "J_meV": -8.3}, {"pair": "Mn–Mn", "distance_Å": 7.19, "neighbours": 2, "spins": "opposed", "J_meV": -8.2}]}, "structure": {"cell": {"a": 15.129, "b": 3.488, "c": 7.239, "beta": 103.17}, "sites": [["Mn", "4i", 0.3295, 0, 0.6572], ["Te", "2a", 0, 0, 0], ["S", "4i", 0.1771, 0, 0.1234], ["S", "4i", 0.1724, 0, 0.5632], ["S", "4i", 0.4899, 0, 0.727]], "relaxed_in": "r²SCAN+rVV10", "starting_structure": "a calculated one from the Alexandria database"}, "ground_state": {"method": "r²SCAN+rVV10", "program": "dft", "energy_above_hull_meV_per_atom": 64, "magnetic_order": "antiferromagnetic"}, "notes_on_the_results": {"notes": ["They are fitted to E = −Σ J e·e over pairs of unit vectors, so a positive J favours parallel spins. There are 7 couplings, out to 7.2 Å, which take in those of longer bonds. Of the couplings, 3 are too small to tell from none, and taken as none. The fit has no separate term for 2 bonds within that reach, the shortest at 5.99 Å, so their couplings are either missing or taken in by others. The model lacks a coupling between spins two steps apart along a row of neighbours, at 7.0 Å, which no order in a merely doubled cell can show. The fit misses the energies by 3.2 meV per spin, where those energies span 56 meV per spin. So large a misfit could hide weak couplings that matter, so the results are rough.", "All of one atom's couplings add up to: Mn +79.1 meV. In such a sum each counts as positive where it favours this order. In the model, parallel spins lie 25 meV per spin above this order, with the structure held.", "In the model this order is stable against every small turn, so no spiral, canting or other order lies lower. But the coupling that the model lacks, two steps along a row, can turn such an order into a spiral, and usually lowers the ordering temperature. So a spiral isn't ruled out for the crystal.", "In one direction its order has next to no stiffness, since its layers or chains are hardly coupled or since couplings cancel, and a lone layer or chain of such spins never quite orders. So the Monte Carlo's figure is only an estimate: the temperature at which the order spreads across the finite sample that was simulated, or across one of its layers. Whether and where the real crystal orders would depend on its anisotropy and on quantum fluctuations, which are left out.", "The magnons are from linear spin-wave theory without anisotropy. The long waves' speed in the slowest direction couldn't be settled.", "The remaining notes are on the crystal's structure and ground state.", "Calculated moments can open a gap as narrow as this crystal's in one that is really a metal, as r²SCAN's do in TaSe₂, though a real gap may also be wider."]}, "run_times": {"this_property": ["r²SCAN+rVV10 single point, 17 runs (18 atoms, spin-polarised): from 8 s (56 k-points) to 22 s (60 k-points) on 16 vCPUs (AMD EPYC), summing to 3.6 min.", "r²SCAN+rVV10 single point, 2 runs (9 atoms, 108 k-points, spin-polarised): 18 to 23 s each on 4 vCPUs (AMD EPYC).", "UppASD, classical Heisenberg Monte Carlo temperature scan with the model's ground state and spin waves (4 spins and 14 couplings per cell, supercells of some thousands of spins): 31 s on 16 vCPUs (AMD EPYC).", "Together these used 69 vCPU-minutes."]}}